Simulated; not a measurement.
{"series": "Knocking Zn, kicked with any ligands of its own, off bare amorphous InGaZnO₄, along the normal, after a modification (added HCl)", "what_changes": "the coverage, and with it the site", "about": "These values are gathered from the members' own records, and the series may have further members that aren't given here. A pair of members is compared in the methods that have both. The methods disagree on it if two put it in opposite orders, each by more than any stated margin, and it's otherwise too close to tell if one is within that margin. Signs are counted likewise. A percentage is null where the mean size is within the margin. Agreement between methods doesn't show that they're right.", "quantities": [{"quantity": "the least kick that takes it off, in eV", "methods_and_checks": ["Molecular dynamics in r²SCAN in VASP, on few k-points, with each threshold found to within 3%. Where surfaces are compared, each has one site, chosen for its few bonds to the host, and beside a foreign atom if any is. It needn't be the easiest site. A group's atoms all get the same velocity, and the threshold for a recoil of just one of them could be quite different. A sample was searched again in other functionals. Three thresholds in r²SCAN were checked against electron-beam damage. A threshold's largest part is the energy to free an atom, which was checked by 24 elements' cohesive energies, without zero-point or spin–orbit terms. In r²SCAN those are a mean of 0.36 eV (6%) off, and the differences between elements 0.51 eV (25%), of which 94% have the right sign. The three thresholds meet the marks that were set beforehand, and those differences miss theirs, of 20%. Neither check has a surface of this sort, so it's unchecked."], "members": [{"member": "none: Zn from atom 72, with 3 bonds to O", "r²SCAN": 11.3}, {"member": "7 in the cell, or 6.0 per nm²: ZnCl from atom 70, with 3 bonds to Cl and O", "note": "ZnCl₂ leaves. Its own record lists doubts.", "r²SCAN": 4.61}, {"member": "14 in the cell, or 12.0 per nm²: Zn from atom 83, with 4 bonds to Cl", "note": "ZnCl₂ leaves. Its own record lists doubts.", "r²SCAN": 9.69}]}, {"quantity": "the frozen removal energy, in eV", "methods_and_checks": ["In VASP, on few k-points. The energy to take the kicked atoms far away with every atom frozen, theirs and the slab's, as single points on the r²SCAN structure. The slab and the free atoms are each neutral, and each the lowest that a few starting spins led to. The other methods start from r²SCAN's electronic states, and only rVV10 has long-range dispersion. Nothing relaxes, so it's more than a desorption energy. It can't be measured."], "members": [{"member": "none: Zn from atom 72, with 3 bonds to O", "r²SCAN": 6.97, "r²SCAN+rVV10": 7.17, "PBEsol": 6.81, "RPBE": 5.42, "HSE06": 6.95}, {"member": "7 in the cell, or 6.0 per nm²: ZnCl from atom 70, with 3 bonds to Cl and O", "note": "Its own record lists doubts.", "r²SCAN": 6.23, "r²SCAN+rVV10": 6.54, "PBEsol": 6.15, "RPBE": 4.7, "HSE06": 6.28}, {"member": "14 in the cell, or 12.0 per nm²: Zn from atom 83, with 4 bonds to Cl", "note": "Its own record lists doubts.", "r²SCAN": 7.58, "r²SCAN+rVV10": 7.72, "PBEsol": 7.22, "RPBE": 6.03, "HSE06": 7.72}], "agreement": {"margin": 0.1, "all methods": {"on_each_member's_sign": {"agree": 3, "disagree": 0}, "on_each_pair's_order": {"agree": 3, "disagree": 0}}, "r²SCAN+rVV10 against r²SCAN": {"on_each_member's_sign": {"agree": 3, "disagree": 0}, "on_each_pair's_order": {"agree": 3, "disagree": 0}, "mean_difference": 0.217, "mean_absolute_difference_as_percent_of_the_mean_size": 3.1, "mean_absolute_difference_in_changes_between_members_as_percent_of_their_mean_size": 12.6}, "PBEsol against r²SCAN": {"on_each_member's_sign": {"agree": 3, "disagree": 0}, "on_each_pair's_order": {"agree": 3, "disagree": 0}, "mean_difference": -0.2, "mean_absolute_difference_as_percent_of_the_mean_size": 2.9, "mean_absolute_difference_in_changes_between_members_as_percent_of_their_mean_size": 20.7}, "RPBE against r²SCAN": {"on_each_member's_sign": {"agree": 3, "disagree": 0}, "on_each_pair's_order": {"agree": 3, "disagree": 0}, "mean_difference": -1.54, "mean_absolute_difference_as_percent_of_the_mean_size": 22.3, "mean_absolute_difference_in_changes_between_members_as_percent_of_their_mean_size": 1.5}, "HSE06 against r²SCAN": {"on_each_member's_sign": {"agree": 3, "disagree": 0}, "on_each_pair's_order": {"agree": 3, "disagree": 0}, "mean_difference": 0.0567, "mean_absolute_difference_as_percent_of_the_mean_size": 1.0, "mean_absolute_difference_in_changes_between_members_as_percent_of_their_mean_size": 11.9}}}]}